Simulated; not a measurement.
{"material": "amorphous Ti₀.₈Al₀.₂O₁.₆₃N₀.₁₈ on GaN", "family": "amorphous insulators on GaN and silicon carbide", "design": {"channel": "GaN", "host": "Ti", "guest": "Al", "share": 0.2, "nitrogen": 0.1}, "what": "one periodic stack of amorphous Ti₀.₈Al₀.₂O₁.₆₃N₀.₁₈ and GaN(0001), with two interfaces", "formula": "Al8Ga120Ti32H18N128O73", "method": "Quenched from the melt with the learned potential PET-MAD, and partly relaxed in r²SCAN with the channel's inner planes held. The barriers use this stack's line-up, HSE06 edges for the channel, and dielectric-dependent PBE0 edges for the vibrating glass. The channel is two mirrored halves, whose backs are capped with hydrogen and face each other across a gap.", "check_against_measurements": {"summary": "Barriers for holes were compared with 18 photoemission values from three groups, mostly of simple oxides on GaN. A change of insulator within one group's values was 0.63 eV off, against 1.03 eV for predicting no change, but among the metal oxides alone it was hardly better than predicting no change. Barriers for electrons failed the same check (1.6 eV off, no better than no change), and oxynitrides, the interface's own dipole and the other properties are unchecked.", "properties": {"barrier for holes": {"bar": "missed, with an error in a change of 0.63 eV, where 0.5 was allowed and predicting no change gives 1.03", "least_change_taken_as_resolved": "0.65 eV"}}, "failed": {"barrier for electrons": "an error in a change of 1.63 eV, against a bar of 0.50 and 1.60 for predicting no change"}}, "known_limit": "Against 12 measured cases on GaN and SiC, ten of this method's conduction edges were within about 0.8 eV, as often high as low. MgO's was about 3 eV too low, and that of an oxide of Al and Ti 1.5 eV too high. So a change in the barrier for electrons between insulators was no better than predicting none.", "caveats": ["By our own rule, a cell is partly crystallised if its cations' strongest Bragg peak is over half a perfect crystal's. Glassy ones have 0.15 to 0.4 of it, and some lie between.", "The hybrid's gaps of these glasses can miss those of real films by about 2 eV either way. Silica's is 9.9 eV against a measured 8.9 (Afanas'ev and Stesmans, 2000), and MgO's barriers on GaN are 2.3 eV for holes and 0.1 for electrons, against a measured 1.2 and 2.8 (Supardan and colleagues, 2019)."], "why_null": "On GaN, this method put the conduction edge about 3 eV too low for MgO, and 1.5 eV too high for an oxide of Al and Ti, so it gives no barrier for electrons for insulators like those.", "against_photoemission": "This very pair wasn't compared. In the check's TiO₂ on GaN, the insulator's conduction edge over the channel's valence edge is 0.53 eV above one group's measured value, and the barrier for holes is 0.34 eV above one group's measured value. Nitrogen moves the valence edge, and this design may miss by another amount.", "quench_ps": 13.8, "partly_crystallised": false, "strongest_bragg_peak_of_the_cations": 0.234, "barriers_ev": {"electrons": null, "holes": 0.684}, "r2scan_gap_at_one_k_point_ev": 2.21, "largest_force_left_ev_angstrom": 0.054, "structure_from_learned_potential": {"lattice_angstrom": [[9.567, 5.524, 0.0], [-9.567, 5.524, 0.0], [0.0, 0.0, 45.551]], "sites_fractional": [["Ga", 0.0039, 0.5016, 0.6131], ["Ga", 0.155, 0.8241, 0.6191], ["Ga", 0.0059, 0.0071, 0.6169], ["Ga", 0.1718, 0.3348, 0.6139], ["Ga", 0.3321, 0.6671, 0.6143], ["Ga", 0.3344, 0.1644, 0.6206], ["Ga", 0.502, 0.5055, 0.6172], ["Ga", 0.6696, 0.8379, 0.6144], ["Ga", 0.5028, 0.0026, 0.6173], ["Ga", 0.6702, 0.3362, 0.6154], ["Ga", 0.832, 0.6669, 0.6135], ["Ga", 0.8366, 0.1696, 0.6125], ["N", 0.1681, 0.6694, 0.6009], ["N", 0.3297, 0.9949, 0.605], ["N", 0.1743, 0.168, 0.6016], ["N", 0.3381, 0.5033, 0.6008], ["N", 0.5013, 0.8365, 0.6026], ["N", 0.4997, 0.3351, 0.6045], ["N", 0.6646, 0.6691, 0.6012], ["N", 0.8372, 0.0017, 0.6014], ["N", 0.6658, 0.1667, 0.601], ["N", 0.8352, 0.5019, 0.6006], ["N", 0.998, 0.8376, 0.602], ["N", 0.0049, 0.3328, 0.6], ["Ga", 0.167, 0.6679, 0.5586], ["Ga", 0.3322, 0.9992, 0.5607], ["Ga", 0.1682, 0.1664, 0.5592], ["Ga", 0.3344, 0.5004, 0.5586], ["Ga", 0.5001, 0.8342, 0.5591], ["Ga", 0.4988, 0.3331, 0.5602], ["Ga", 0.6657, 0.6664, 0.5586], ["Ga", 0.8347, 0.9999, 0.5586], ["Ga", 0.6658, 0.1663, 0.5585], ["Ga", 0.8333, 0.4999, 0.5583], ["Ga", 0.0006, 0.8346, 0.5593], ["Ga", 0.0012, 0.3333, 0.5579], ["N", 0.0, 0.5, 0.5449], ["N", 0.1667, 0.8333, 0.5449], ["N", 0.0, 0.0, 0.5449], ["N", 0.1667, 0.3333, 0.5449], ["N", 0.3333, 0.6667, 0.5449], ["N", 0.3333, 0.1667, 0.5449], ["N", 0.5, 0.5, 0.5449], ["N", 0.6667, 0.8333, 0.5449], ["N", 0.5, 0.0, 0.5449], ["N", 0.6667, 0.3333, 0.5449], ["N", 0.8333, 0.6667, 0.5449], ["N", 0.8333, 0.1667, 0.5449], ["Ga", 0.0, 0.5, 0.5019], ["Ga", 0.1667, 0.8333, 0.5019], ["Ga", 0.0, 0.0, 0.5019], ["Ga", 0.1667, 0.3333, 0.5019], ["Ga", 0.3333, 0.6667, 0.5019], ["Ga", 0.3333, 0.1667, 0.5019], ["Ga", 0.5, 0.5, 0.5019], ["Ga", 0.6667, 0.8333, 0.5019], ["Ga", 0.5, 0.0, 0.5019], ["Ga", 0.6667, 0.3333, 0.5019], ["Ga", 0.8333, 0.6667, 0.5019], ["Ga", 0.8333, 0.1667, 0.5019], ["N", 0.1667, 0.6667, 0.4879], ["N", 0.3333, 1.0, 0.4879], ["N", 0.1667, 0.1667, 0.4879], ["N", 0.3333, 0.5, 0.4879], ["N", 0.5, 0.8333, 0.4879], ["N", 0.5, 0.3333, 0.4879], ["N", 0.6667, 0.6667, 0.4879], ["N", 0.8333, 1.0, 0.4879], ["N", 0.6667, 0.1667, 0.4879], ["N", 0.8333, 0.5, 0.4879], ["N", 0.0, 0.8333, 0.4879], ["N", 1.0, 0.3333, 0.4879], ["Ga", 0.1667, 0.6667, 0.4449], ["Ga", 0.3333, 1.0, 0.4449], ["Ga", 0.1667, 0.1667, 0.4449], ["Ga", 0.3333, 0.5, 0.4449], ["Ga", 0.5, 0.8333, 0.4449], ["Ga", 0.5, 0.3333, 0.4449], ["Ga", 0.6667, 0.6667, 0.4449], ["Ga", 0.8333, 1.0, 0.4449], ["Ga", 0.6667, 0.1667, 0.4449], ["Ga", 0.8333, 0.5, 0.4449], ["Ga", 0.0, 0.8333, 0.4449], ["Ga", 1.0, 0.3333, 0.4449], ["N", 0.0, 0.5, 0.4309], ["N", 0.1667, 0.8333, 0.4309], ["N", 0.0, 0.0, 0.4309], ["N", 0.1667, 0.3333, 0.4309], ["N", 0.3333, 0.6667, 0.4309], ["N", 0.3333, 0.1667, 0.4309], ["N", 0.5, 0.5, 0.4309], ["N", 0.6667, 0.8333, 0.4309], ["N", 0.5, 0.0, 0.4309], ["N", 0.6667, 0.3333, 0.4309], ["N", 0.8333, 0.6667, 0.4309], ["N", 0.8333, 0.1667, 0.4309], ["Ga", 0.0, 0.5, 0.3879], ["Ga", 0.1667, 0.8333, 0.3879], ["Ga", 0.0, 0.0, 0.3879], ["Ga", 0.1667, 0.3333, 0.3879], ["Ga", 0.3333, 0.6667, 0.3879], ["Ga", 0.3333, 0.1667, 0.3879], ["Ga", 0.5, 0.5, 0.3879], ["Ga", 0.6667, 0.8333, 0.3879], ["Ga", 0.5, 0.0, 0.3879], ["Ga", 0.6667, 0.3333, 0.3879], ["Ga", 0.8333, 0.6667, 0.3879], ["Ga", 0.8333, 0.1667, 0.3879], ["N", 0.1667, 0.6667, 0.3738], ["N", 0.3333, 1.0, 0.3738], ["N", 0.1667, 0.1667, 0.3738], ["N", 0.3333, 0.5, 0.3738], ["N", 0.5, 0.8333, 0.3738], ["N", 0.5, 0.3333, 0.3738], ["N", 0.6667, 0.6667, 0.3738], ["N", 0.8333, 1.0, 0.3738], ["N", 0.6667, 0.1667, 0.3738], ["N", 0.8333, 0.5, 0.3738], ["N", 0.0, 0.8333, 0.3738], ["N", 1.0, 0.3333, 0.3738], ["H", 0.3333, 1.0, 0.3514], ["H", 0.1667, 0.1667, 0.3514], ["H", 0.3333, 0.5, 0.3514], ["H", 0.5, 0.8333, 0.3514], ["H", 0.6667, 0.6667, 0.3514], ["H", 0.6667, 0.1667, 0.3514], ["H", 0.8333, 0.5, 0.3514], ["H", 0.0, 0.8333, 0.3514], ["H", 1.0, 0.3333, 0.3514], ["Ga", 0.9957, 0.4981, 0.0012], ["Ga", 0.1657, 0.8339, 0.9982], ["Ga", 0.9976, 0.0059, 0.0001], ["Ga", 0.1717, 0.3418, 0.9998], ["Ga", 0.3353, 0.6693, 0.0001], ["Ga", 0.3316, 0.1646, 0.0005], ["Ga", 0.5007, 0.5042, 0.0026], ["Ga", 0.6686, 0.8416, 0.9993], ["Ga", 0.4985, 0.0026, 0.0009], ["Ga", 0.663, 0.3339, 0.0017], ["Ga", 0.8351, 0.6686, 0.0012], ["Ga", 0.8288, 0.1696, 0.9997], ["N", 0.1656, 0.6668, 0.0132], ["N", 0.3302, 0.9967, 0.0147], ["N", 0.1672, 0.1716, 0.0132], ["N", 0.3354, 0.5057, 0.0158], ["N", 0.4996, 0.8367, 0.0143], ["N", 0.4953, 0.3328, 0.0151], ["N", 0.6709, 0.6748, 0.0141], ["N", 0.8326, 0.0062, 0.015], ["N", 0.6638, 0.168, 0.0148], ["N", 0.8308, 0.5003, 0.0155], ["N", 0.0012, 0.8383, 0.013], ["N", 0.9997, 0.3329, 0.0135], ["Ga", 0.1672, 0.6672, 0.0565], ["Ga", 0.3329, 0.9991, 0.0571], ["Ga", 0.1669, 0.1676, 0.0565], ["Ga", 0.3334, 0.5008, 0.0577], ["Ga", 0.5002, 0.8337, 0.0569], ["Ga", 0.4991, 0.3327, 0.0575], ["Ga", 0.6677, 0.6686, 0.057], ["Ga", 0.833, 0.0007, 0.0571], ["Ga", 0.6665, 0.1664, 0.0573], ["Ga", 0.833, 0.4999, 0.0577], ["Ga", 0.0008, 0.8344, 0.0565], ["Ga", 1.0, 0.3327, 0.0567], ["N", 0.0, 0.5, 0.0711], ["N", 0.1667, 0.8333, 0.0711], ["N", 0.0, 0.0, 0.0711], ["N", 0.1667, 0.3333, 0.0711], ["N", 0.3333, 0.6667, 0.0711], ["N", 0.3333, 0.1667, 0.0711], ["N", 0.5, 0.5, 0.0711], ["N", 0.6667, 0.8333, 0.0711], ["N", 0.5, 0.0, 0.0711], ["N", 0.6667, 0.3333, 0.0711], ["N", 0.8333, 0.6667, 0.0711], ["N", 0.8333, 0.1667, 0.0711], ["Ga", 0.0, 0.5, 0.114], ["Ga", 0.1667, 0.8333, 0.114], ["Ga", 0.0, 0.0, 0.114], ["Ga", 0.1667, 0.3333, 0.114], ["Ga", 0.3333, 0.6667, 0.114], ["Ga", 0.3333, 0.1667, 0.114], ["Ga", 0.5, 0.5, 0.114], ["Ga", 0.6667, 0.8333, 0.114], ["Ga", 0.5, 0.0, 0.114], ["Ga", 0.6667, 0.3333, 0.114], ["Ga", 0.8333, 0.6667, 0.114], ["Ga", 0.8333, 0.1667, 0.114], ["N", 0.1667, 0.6667, 0.1281], ["N", 0.3333, 1.0, 0.1281], ["N", 0.1667, 0.1667, 0.1281], ["N", 0.3333, 0.5, 0.1281], ["N", 0.5, 0.8333, 0.1281], ["N", 0.5, 0.3333, 0.1281], ["N", 0.6667, 0.6667, 0.1281], ["N", 0.8333, 1.0, 0.1281], ["N", 0.6667, 0.1667, 0.1281], ["N", 0.8333, 0.5, 0.1281], ["N", 0.0, 0.8333, 0.1281], ["N", 1.0, 0.3333, 0.1281], ["Ga", 0.1667, 0.6667, 0.171], ["Ga", 0.3333, 1.0, 0.171], ["Ga", 0.1667, 0.1667, 0.171], ["Ga", 0.3333, 0.5, 0.171], ["Ga", 0.5, 0.8333, 0.171], ["Ga", 0.5, 0.3333, 0.171], ["Ga", 0.6667, 0.6667, 0.171], ["Ga", 0.8333, 1.0, 0.171], ["Ga", 0.6667, 0.1667, 0.171], ["Ga", 0.8333, 0.5, 0.171], ["Ga", 0.0, 0.8333, 0.171], ["Ga", 1.0, 0.3333, 0.171], ["N", 0.0, 0.5, 0.1851], ["N", 0.1667, 0.8333, 0.1851], ["N", 0.0, 0.0, 0.1851], ["N", 0.1667, 0.3333, 0.1851], ["N", 0.3333, 0.6667, 0.1851], ["N", 0.3333, 0.1667, 0.1851], ["N", 0.5, 0.5, 0.1851], ["N", 0.6667, 0.8333, 0.1851], ["N", 0.5, 0.0, 0.1851], ["N", 0.6667, 0.3333, 0.1851], ["N", 0.8333, 0.6667, 0.1851], ["N", 0.8333, 0.1667, 0.1851], ["Ga", 0.0, 0.5, 0.2281], ["Ga", 0.1667, 0.8333, 0.2281], ["Ga", 0.0, 0.0, 0.2281], ["Ga", 0.1667, 0.3333, 0.2281], ["Ga", 0.3333, 0.6667, 0.2281], ["Ga", 0.3333, 0.1667, 0.2281], ["Ga", 0.5, 0.5, 0.2281], ["Ga", 0.6667, 0.8333, 0.2281], ["Ga", 0.5, 0.0, 0.2281], ["Ga", 0.6667, 0.3333, 0.2281], ["Ga", 0.8333, 0.6667, 0.2281], ["Ga", 0.8333, 0.1667, 0.2281], ["N", 0.1667, 0.6667, 0.2421], ["N", 0.3333, 1.0, 0.2421], ["N", 0.1667, 0.1667, 0.2421], ["N", 0.3333, 0.5, 0.2421], ["N", 0.5, 0.8333, 0.2421], ["N", 0.5, 0.3333, 0.2421], ["N", 0.6667, 0.6667, 0.2421], ["N", 0.8333, 1.0, 0.2421], ["N", 0.6667, 0.1667, 0.2421], ["N", 0.8333, 0.5, 0.2421], ["N", 0.0, 0.8333, 0.2421], ["N", 1.0, 0.3333, 0.2421], ["H", 0.3333, 1.0, 0.2645], ["H", 0.1667, 0.1667, 0.2645], ["H", 0.3333, 0.5, 0.2645], ["H", 0.5, 0.8333, 0.2645], ["H", 0.6667, 0.6667, 0.2645], ["H", 0.6667, 0.1667, 0.2645], ["H", 0.8333, 0.5, 0.2645], ["H", 0.0, 0.8333, 0.2645], ["H", 1.0, 0.3333, 0.2645], ["O", 0.4669, 0.1668, 0.913], ["O", 0.6602, 0.9831, 0.9121], ["O", 0.7259, 0.1803, 0.7005], ["Ti", 0.5326, 0.1256, 0.7614], ["Al", 0.0139, 0.9149, 0.8957], ["Ti", 0.345, 0.7735, 0.8511], ["O", 0.8806, 0.7896, 0.6966], ["O", 0.5223, 0.9942, 0.7925], ["Ti", 0.9446, 0.4936, 0.7272], ["O", 0.1012, 0.669, 0.7253], ["N", 0.3552, 0.7225, 0.8123], ["O", 0.8712, 0.5951, 0.8546], ["Ti", 0.1853, 0.1715, 0.6787], ["Al", 0.7028, 0.731, 0.828], ["N", 0.9988, 0.3747, 0.71], ["O", 0.8168, 0.8992, 0.7526], ["O", 0.8279, 0.1635, 0.6534], ["Ti", 0.6281, 0.8481, 0.7393], ["O", 0.1468, 0.6879, 0.8579], ["O", 0.3068, 0.1058, 0.962], ["O", 0.6684, 0.5072, 0.9063], ["O", 0.0204, 0.2296, 0.751], ["O", 0.0794, 0.7566, 0.6548], ["N", 0.5149, 0.5183, 0.9613], ["Ti", 0.3703, 0.513, 0.941], ["O", 0.2898, 0.5884, 0.7106], ["O", 0.7201, 0.7255, 0.867], ["Al", 0.1181, 0.5352, 0.8764], ["Al", 0.7906, 0.4075, 0.7813], ["Ti", 0.8468, 0.1843, 0.7332], ["O", 0.2165, 0.3451, 0.6535], ["O", 0.9089, 0.5748, 0.7651], ["O", 0.7773, 0.3038, 0.9117], ["Ti", 0.492, 0.8493, 0.9361], ["O", 0.0663, 0.5451, 0.9126], ["O", 0.8054, 0.1876, 0.9585], ["Ti", 0.6612, 0.4988, 0.9451], ["Ti", 0.8843, 0.2869, 0.8355], ["Ti", 0.8433, 0.3445, 0.673], ["N", 0.084, 0.0758, 0.7915], ["O", 0.8365, 0.6373, 0.9601], ["O", 0.979, 0.2176, 0.92], ["Ti", 0.8474, 0.0403, 0.9373], ["Ti", 0.0806, 0.7442, 0.7625], ["Al", 0.9343, 0.6856, 0.6764], ["O", 0.8252, 0.0164, 0.7068], ["O", 0.5478, 0.8427, 0.8589], ["O", 0.6835, 0.058, 0.7517], ["O", 0.6758, 0.8951, 0.9606], ["O", 0.9476, 0.7358, 0.9077], ["N", 0.3324, 0.1468, 0.6637], ["O", 0.8642, 0.934, 0.9041], ["O", 0.7863, 0.6397, 0.6532], ["Ti", 0.7036, 0.031, 0.6783], ["Ti", 0.6872, 0.7112, 0.6765], ["O", 0.4934, 0.0107, 0.9585], ["O", 0.039, 0.0561, 0.6563], ["Ti", 0.012, 0.6581, 0.9385], ["O", 0.2944, 0.8935, 0.6963], ["O", 0.9908, 0.3701, 0.8669], ["O", 0.2127, 0.4068, 0.9614], ["O", 0.4782, 0.1385, 0.7233], ["Ti", 0.1664, 0.4006, 0.729], ["Ti", 0.9243, 0.9045, 0.7846], ["O", 0.1177, 0.0724, 0.7159], ["Ti", 0.3146, 0.7715, 0.7197], ["Ti", 0.206, 0.0882, 0.7592], ["Ti", 0.6588, 0.8393, 0.8902], ["Ti", 0.4249, 0.0684, 0.6857], ["O", 0.3664, 0.8669, 0.9139], ["O", 0.9845, 0.2438, 0.8113], ["O", 0.8597, 0.5159, 0.6955], ["O", 0.3709, 0.314, 0.8617], ["O", 0.8341, 0.3304, 0.7524], ["O", 0.8607, 0.752, 0.8112], ["Ti", 0.3704, 0.4685, 0.8474], ["Ti", 0.3458, 0.2244, 0.8974], ["O", 0.373, 0.9349, 0.8379], ["O", 0.5233, 0.5947, 0.8234], ["O", 0.3399, 0.0491, 0.7762], ["O", 0.3763, 0.6876, 0.9594], ["O", 0.6912, 0.3243, 0.6549], ["Ti", 0.0168, 0.7421, 0.8382], ["O", 0.343, 0.3588, 0.9166], ["O", 0.2177, 0.4869, 0.7668], ["O", 0.2918, 0.8098, 0.7585], ["O", 0.135, 0.7886, 0.8026], ["O", 0.5154, 0.7212, 0.7652], ["O", 0.6216, 0.7131, 0.7117], ["O", 0.2733, 0.2712, 0.7618], ["O", 0.0379, 0.8872, 0.8585], ["Ti", 0.3023, 0.9854, 0.9356], ["O", 0.5123, 0.875, 0.7136], ["O", 0.9705, 0.4896, 0.961], ["O", 0.5222, 0.7106, 0.9128], ["O", 0.6099, 0.293, 0.7774], ["O", 0.3153, 0.6377, 0.6541], ["Al", 0.3308, 0.8898, 0.7972], ["O", 0.6849, 0.8561, 0.6566], ["Ti", 0.332, 0.5128, 0.6749], ["Ti", 0.6295, 0.195, 0.9359], ["Al", 0.7968, 0.632, 0.8839], ["O", 0.9648, 0.0242, 0.9611], ["O", 0.2596, 0.3476, 0.7044], ["Ti", 0.6108, 0.9595, 0.8233], ["O", 0.2674, 0.4102, 0.8154], ["O", 0.19, 0.0372, 0.9069], ["O", 0.5312, 0.017, 0.6591], ["O", 0.2908, 0.5581, 0.8692], ["O", 0.8501, 0.4039, 0.8155], ["O", 0.5109, 0.5533, 0.6595], ["O", 0.9882, 0.4543, 0.6515], ["Al", 0.9377, 0.9332, 0.7207], ["Ti", 0.9414, 0.3505, 0.9288], ["N", 0.6396, 0.3288, 0.9603], ["Ti", 0.3759, 0.5976, 0.7909], ["Ti", 0.1254, 0.2646, 0.7873], ["O", 0.7263, 0.8902, 0.8127], ["N", 0.033, 0.8767, 0.7545], ["O", 0.7185, 0.1187, 0.8409], ["N", 0.1538, 0.8133, 0.9555]]}, "structure_after_r2scan": {"lattice_angstrom": [[9.567, 5.524, 0.0], [-9.567, 5.524, 0.0], [0.0, 0.0, 45.551]], "sites_fractional": [["Ga", 0.0026, 0.4991, 0.6133], ["Ga", 0.1525, 0.8203, 0.6191], ["Ga", 0.0048, 0.0046, 0.6166], ["Ga", 0.1711, 0.3318, 0.6139], ["Ga", 0.331, 0.664, 0.6146], ["Ga", 0.3333, 0.1609, 0.6204], ["Ga", 0.5013, 0.5031, 0.6171], ["Ga", 0.669, 0.8349, 0.6143], ["Ga", 0.5021, 0.9995, 0.6172], ["Ga", 0.6692, 0.3337, 0.6151], ["Ga", 0.8315, 0.6645, 0.6138], ["Ga", 0.8359, 0.1674, 0.612], ["N", 0.1673, 0.6666, 0.6011], ["N", 0.329, 0.9917, 0.605], ["N", 0.1735, 0.1654, 0.6016], ["N", 0.3373, 0.5007, 0.6008], ["N", 0.5005, 0.8333, 0.6026], ["N", 0.4986, 0.3326, 0.6043], ["N", 0.6643, 0.6668, 0.6012], ["N", 0.8362, 0.9994, 0.6013], ["N", 0.665, 0.1642, 0.6008], ["N", 0.8343, 0.4996, 0.6006], ["N", 0.997, 0.8352, 0.6019], ["N", 0.0047, 0.331, 0.6], ["Ga", 0.167, 0.6677, 0.5588], ["Ga", 0.332, 0.9987, 0.5608], ["Ga", 0.1681, 0.1662, 0.5592], ["Ga", 0.3343, 0.5002, 0.5586], ["Ga", 0.4999, 0.8338, 0.5592], ["Ga", 0.4985, 0.3328, 0.5602], ["Ga", 0.6658, 0.6662, 0.5586], ["Ga", 0.8346, 0.9995, 0.5586], ["Ga", 0.6656, 0.166, 0.5585], ["Ga", 0.8332, 0.4998, 0.5583], ["Ga", 0.0004, 0.8343, 0.5593], ["Ga", 0.0013, 0.3334, 0.5579], ["N", 0.0, 0.5, 0.5449], ["N", 0.1667, 0.8333, 0.5449], ["N", 0.0, 0.0, 0.5449], ["N", 0.1667, 0.3333, 0.5449], ["N", 0.3333, 0.6667, 0.5449], ["N", 0.3333, 0.1667, 0.5449], ["N", 0.5, 0.5, 0.5449], ["N", 0.6667, 0.8333, 0.5449], ["N", 0.5, 0.0, 0.5449], ["N", 0.6667, 0.3333, 0.5449], ["N", 0.8333, 0.6667, 0.5449], ["N", 0.8333, 0.1667, 0.5449], ["Ga", 0.0, 0.5, 0.5019], ["Ga", 0.1667, 0.8333, 0.5019], ["Ga", 0.0, 0.0, 0.5019], ["Ga", 0.1667, 0.3333, 0.5019], ["Ga", 0.3333, 0.6667, 0.5019], ["Ga", 0.3333, 0.1667, 0.5019], ["Ga", 0.5, 0.5, 0.5019], ["Ga", 0.6667, 0.8333, 0.5019], ["Ga", 0.5, 0.0, 0.5019], ["Ga", 0.6667, 0.3333, 0.5019], ["Ga", 0.8333, 0.6667, 0.5019], ["Ga", 0.8333, 0.1667, 0.5019], ["N", 0.1667, 0.6667, 0.4879], ["N", 0.3333, 1.0, 0.4879], ["N", 0.1667, 0.1667, 0.4879], ["N", 0.3333, 0.5, 0.4879], ["N", 0.5, 0.8333, 0.4879], ["N", 0.5, 0.3333, 0.4879], ["N", 0.6667, 0.6667, 0.4879], ["N", 0.8333, 1.0, 0.4879], ["N", 0.6667, 0.1667, 0.4879], ["N", 0.8333, 0.5, 0.4879], ["N", 0.0, 0.8333, 0.4879], ["N", 1.0, 0.3333, 0.4879], ["Ga", 0.1667, 0.6667, 0.4449], ["Ga", 0.3333, 1.0, 0.4449], ["Ga", 0.1667, 0.1667, 0.4449], ["Ga", 0.3333, 0.5, 0.4449], ["Ga", 0.5, 0.8333, 0.4449], ["Ga", 0.5, 0.3333, 0.4449], ["Ga", 0.6667, 0.6667, 0.4449], ["Ga", 0.8333, 1.0, 0.4449], ["Ga", 0.6667, 0.1667, 0.4449], ["Ga", 0.8333, 0.5, 0.4449], ["Ga", 0.0, 0.8333, 0.4449], ["Ga", 1.0, 0.3333, 0.4449], ["N", 0.0, 0.5, 0.4309], ["N", 0.1667, 0.8333, 0.4309], ["N", 0.0, 0.0, 0.4309], ["N", 0.1667, 0.3333, 0.4309], ["N", 0.3333, 0.6667, 0.4309], ["N", 0.3333, 0.1667, 0.4309], ["N", 0.5, 0.5, 0.4309], ["N", 0.6667, 0.8333, 0.4309], ["N", 0.5, 0.0, 0.4309], ["N", 0.6667, 0.3333, 0.4309], ["N", 0.8333, 0.6667, 0.4309], ["N", 0.8333, 0.1667, 0.4309], ["Ga", 0.0, 0.5, 0.3879], ["Ga", 0.1667, 0.8333, 0.3879], ["Ga", 0.0, 0.0, 0.3879], ["Ga", 0.1667, 0.3333, 0.3879], ["Ga", 0.3333, 0.6667, 0.3879], ["Ga", 0.3333, 0.1667, 0.3879], ["Ga", 0.5, 0.5, 0.3879], ["Ga", 0.6667, 0.8333, 0.3879], ["Ga", 0.5, 0.0, 0.3879], ["Ga", 0.6667, 0.3333, 0.3879], ["Ga", 0.8333, 0.6667, 0.3879], ["Ga", 0.8333, 0.1667, 0.3879], ["N", 0.1667, 0.6667, 0.3738], ["N", 0.3333, 1.0, 0.3738], ["N", 0.1667, 0.1667, 0.3738], ["N", 0.3333, 0.5, 0.3738], ["N", 0.5, 0.8333, 0.3738], ["N", 0.5, 0.3333, 0.3738], ["N", 0.6667, 0.6667, 0.3738], ["N", 0.8333, 1.0, 0.3738], ["N", 0.6667, 0.1667, 0.3738], ["N", 0.8333, 0.5, 0.3738], ["N", 0.0, 0.8333, 0.3738], ["N", 1.0, 0.3333, 0.3738], ["H", 0.3333, 1.0, 0.3514], ["H", 0.1667, 0.1667, 0.3514], ["H", 0.3333, 0.5, 0.3514], ["H", 0.5, 0.8333, 0.3514], ["H", 0.6667, 0.6667, 0.3514], ["H", 0.6667, 0.1667, 0.3514], ["H", 0.8333, 0.5, 0.3514], ["H", 0.0, 0.8333, 0.3514], ["H", 1.0, 0.3333, 0.3514], ["Ga", 0.9959, 0.4972, 0.0015], ["Ga", 0.1651, 0.8318, 0.9982], ["Ga", 0.9975, 0.0041, 0.9997], ["Ga", 0.1712, 0.3405, 0.9996], ["Ga", 0.3357, 0.6682, 0.0001], ["Ga", 0.3315, 0.1627, 1.0], ["Ga", 0.5001, 0.5022, 0.0024], ["Ga", 0.6685, 0.8403, 0.9994], ["Ga", 0.4992, 0.0019, 0.0008], ["Ga", 0.6631, 0.3329, 0.0016], ["Ga", 0.8349, 0.6672, 0.001], ["Ga", 0.8293, 0.1681, 0.9998], ["N", 0.1661, 0.6655, 0.0133], ["N", 0.3304, 0.9952, 0.0145], ["N", 0.1672, 0.1702, 0.0129], ["N", 0.3353, 0.5043, 0.0156], ["N", 0.4999, 0.8359, 0.0143], ["N", 0.4951, 0.3311, 0.015], ["N", 0.6706, 0.6731, 0.0139], ["N", 0.833, 0.005, 0.0149], ["N", 0.6645, 0.1673, 0.0148], ["N", 0.8308, 0.4995, 0.0155], ["N", 0.001, 0.8368, 0.013], ["N", 0.9998, 0.332, 0.0136], ["Ga", 0.1672, 0.6671, 0.0565], ["Ga", 0.3328, 0.999, 0.057], ["Ga", 0.1669, 0.1675, 0.0563], ["Ga", 0.3333, 0.5007, 0.0576], ["Ga", 0.5002, 0.8337, 0.0569], ["Ga", 0.4989, 0.3325, 0.0574], ["Ga", 0.6677, 0.6684, 0.0569], ["Ga", 0.8331, 0.0007, 0.057], ["Ga", 0.6665, 0.1664, 0.0573], ["Ga", 0.8329, 0.4999, 0.0577], ["Ga", 0.0006, 0.8342, 0.0565], ["Ga", 1.0, 0.3326, 0.0567], ["N", 0.0, 0.5, 0.0711], ["N", 0.1667, 0.8333, 0.0711], ["N", 0.0, 0.0, 0.0711], ["N", 0.1667, 0.3333, 0.0711], ["N", 0.3333, 0.6667, 0.0711], ["N", 0.3333, 0.1667, 0.0711], ["N", 0.5, 0.5, 0.0711], ["N", 0.6667, 0.8333, 0.0711], ["N", 0.5, 0.0, 0.0711], ["N", 0.6667, 0.3333, 0.0711], ["N", 0.8333, 0.6667, 0.0711], ["N", 0.8333, 0.1667, 0.0711], ["Ga", 0.0, 0.5, 0.114], ["Ga", 0.1667, 0.8333, 0.114], ["Ga", 0.0, 0.0, 0.114], ["Ga", 0.1667, 0.3333, 0.114], ["Ga", 0.3333, 0.6667, 0.114], ["Ga", 0.3333, 0.1667, 0.114], ["Ga", 0.5, 0.5, 0.114], ["Ga", 0.6667, 0.8333, 0.114], ["Ga", 0.5, 0.0, 0.114], ["Ga", 0.6667, 0.3333, 0.114], ["Ga", 0.8333, 0.6667, 0.114], ["Ga", 0.8333, 0.1667, 0.114], ["N", 0.1667, 0.6667, 0.1281], ["N", 0.3333, 1.0, 0.1281], ["N", 0.1667, 0.1667, 0.1281], ["N", 0.3333, 0.5, 0.1281], ["N", 0.5, 0.8333, 0.1281], ["N", 0.5, 0.3333, 0.1281], ["N", 0.6667, 0.6667, 0.1281], ["N", 0.8333, 1.0, 0.1281], ["N", 0.6667, 0.1667, 0.1281], ["N", 0.8333, 0.5, 0.1281], ["N", 0.0, 0.8333, 0.1281], ["N", 1.0, 0.3333, 0.1281], ["Ga", 0.1667, 0.6667, 0.171], ["Ga", 0.3333, 1.0, 0.171], ["Ga", 0.1667, 0.1667, 0.171], ["Ga", 0.3333, 0.5, 0.171], ["Ga", 0.5, 0.8333, 0.171], ["Ga", 0.5, 0.3333, 0.171], ["Ga", 0.6667, 0.6667, 0.171], ["Ga", 0.8333, 1.0, 0.171], ["Ga", 0.6667, 0.1667, 0.171], ["Ga", 0.8333, 0.5, 0.171], ["Ga", 0.0, 0.8333, 0.171], ["Ga", 1.0, 0.3333, 0.171], ["N", 0.0, 0.5, 0.1851], ["N", 0.1667, 0.8333, 0.1851], ["N", 0.0, 0.0, 0.1851], ["N", 0.1667, 0.3333, 0.1851], ["N", 0.3333, 0.6667, 0.1851], ["N", 0.3333, 0.1667, 0.1851], ["N", 0.5, 0.5, 0.1851], ["N", 0.6667, 0.8333, 0.1851], ["N", 0.5, 0.0, 0.1851], ["N", 0.6667, 0.3333, 0.1851], ["N", 0.8333, 0.6667, 0.1851], ["N", 0.8333, 0.1667, 0.1851], ["Ga", 0.0, 0.5, 0.2281], ["Ga", 0.1667, 0.8333, 0.2281], ["Ga", 0.0, 0.0, 0.2281], ["Ga", 0.1667, 0.3333, 0.2281], ["Ga", 0.3333, 0.6667, 0.2281], ["Ga", 0.3333, 0.1667, 0.2281], ["Ga", 0.5, 0.5, 0.2281], ["Ga", 0.6667, 0.8333, 0.2281], ["Ga", 0.5, 0.0, 0.2281], ["Ga", 0.6667, 0.3333, 0.2281], ["Ga", 0.8333, 0.6667, 0.2281], ["Ga", 0.8333, 0.1667, 0.2281], ["N", 0.1667, 0.6667, 0.2421], ["N", 0.3333, 1.0, 0.2421], ["N", 0.1667, 0.1667, 0.2421], ["N", 0.3333, 0.5, 0.2421], ["N", 0.5, 0.8333, 0.2421], ["N", 0.5, 0.3333, 0.2421], ["N", 0.6667, 0.6667, 0.2421], ["N", 0.8333, 1.0, 0.2421], ["N", 0.6667, 0.1667, 0.2421], ["N", 0.8333, 0.5, 0.2421], ["N", 0.0, 0.8333, 0.2421], ["N", 1.0, 0.3333, 0.2421], ["H", 0.3333, 1.0, 0.2645], ["H", 0.1667, 0.1667, 0.2645], ["H", 0.3333, 0.5, 0.2645], ["H", 0.5, 0.8333, 0.2645], ["H", 0.6667, 0.6667, 0.2645], ["H", 0.6667, 0.1667, 0.2645], ["H", 0.8333, 0.5, 0.2645], ["H", 0.0, 0.8333, 0.2645], ["H", 1.0, 0.3333, 0.2645], ["O", 0.4671, 0.1637, 0.9126], ["O", 0.6603, 0.9744, 0.9114], ["O", 0.7237, 0.1715, 0.7], ["Ti", 0.5286, 0.1042, 0.7598], ["Al", 0.0128, 0.9054, 0.8957], ["Ti", 0.3404, 0.75, 0.8492], ["O", 0.874, 0.7785, 0.6969], ["O", 0.5133, 0.963, 0.7894], ["Ti", 0.9363, 0.4796, 0.7268], ["O", 0.0885, 0.6559, 0.7244], ["N", 0.3361, 0.6932, 0.8111], ["O", 0.8708, 0.5844, 0.8552], ["Ti", 0.1816, 0.1596, 0.6789], ["Al", 0.6954, 0.7183, 0.8282], ["N", 0.9933, 0.3622, 0.7093], ["O", 0.8125, 0.8927, 0.7522], ["O", 0.8279, 0.1592, 0.6528], ["Ti", 0.6193, 0.8368, 0.7409], ["O", 0.1466, 0.6793, 0.8579], ["O", 0.3082, 0.1033, 0.9616], ["O", 0.6666, 0.4987, 0.9063], ["O", 0.0208, 0.2143, 0.7493], ["O", 0.0706, 0.7469, 0.6542], ["N", 0.5108, 0.5116, 0.9611], ["Ti", 0.3659, 0.5068, 0.9408], ["O", 0.283, 0.5756, 0.7103], ["O", 0.7181, 0.7152, 0.867], ["Al", 0.1121, 0.5226, 0.8758], ["Al", 0.7824, 0.3914, 0.7805], ["Ti", 0.8491, 0.1755, 0.7324], ["O", 0.2144, 0.3374, 0.6533], ["O", 0.8968, 0.5603, 0.7645], ["O", 0.7769, 0.2943, 0.9118], ["Ti", 0.4959, 0.8444, 0.9365], ["O", 0.0601, 0.532, 0.9121], ["O", 0.8083, 0.1819, 0.9587], ["Ti", 0.6602, 0.4958, 0.945], ["Ti", 0.8788, 0.277, 0.8336], ["Ti", 0.8364, 0.3362, 0.6724], ["N", 0.076, 0.0604, 0.7914], ["O", 0.8346, 0.6331, 0.9601], ["O", 0.9761, 0.2082, 0.9191], ["Ti", 0.848, 0.0333, 0.9367], ["Ti", 0.07, 0.7271, 0.7624], ["Al", 0.9281, 0.6746, 0.6767], ["O", 0.829, 0.0126, 0.7057], ["O", 0.543, 0.825, 0.8585], ["O", 0.6806, 0.0499, 0.7504], ["O", 0.6738, 0.8889, 0.9606], ["O", 0.9463, 0.7269, 0.9076], ["N", 0.3292, 0.1371, 0.6633], ["O", 0.8629, 0.9244, 0.9041], ["O", 0.782, 0.6326, 0.6531], ["Ti", 0.7072, 0.0267, 0.6776], ["Ti", 0.6825, 0.7029, 0.6767], ["O", 0.4978, 0.01, 0.9587], ["O", 0.0361, 0.0482, 0.6561], ["Ti", 0.0108, 0.6499, 0.9385], ["O", 0.2854, 0.8787, 0.6948], ["O", 0.9905, 0.3595, 0.8643], ["O", 0.2067, 0.4003, 0.9609], ["O", 0.4707, 0.1213, 0.7225], ["Ti", 0.1613, 0.3863, 0.7285], ["Ti", 0.9171, 0.888, 0.784], ["O", 0.1156, 0.0584, 0.7156], ["Ti", 0.303, 0.7561, 0.7189], ["Ti", 0.202, 0.071, 0.7595], ["Ti", 0.6553, 0.8288, 0.8897], ["Ti", 0.4185, 0.0529, 0.6851], ["O", 0.3684, 0.8663, 0.9155], ["O", 0.9748, 0.2374, 0.8074], ["O", 0.8492, 0.5027, 0.6954], ["O", 0.3663, 0.2954, 0.8617], ["O", 0.8372, 0.3197, 0.7528], ["O", 0.8538, 0.7397, 0.8116], ["Ti", 0.3643, 0.4504, 0.8477], ["Ti", 0.3427, 0.2174, 0.8982], ["O", 0.3849, 0.9187, 0.8357], ["O", 0.5169, 0.5772, 0.824], ["O", 0.3332, 0.0285, 0.7757], ["O", 0.3759, 0.6826, 0.9596], ["O", 0.6844, 0.3153, 0.6545], ["Ti", 0.0134, 0.7315, 0.8382], ["O", 0.3397, 0.3576, 0.9155], ["O", 0.2157, 0.4681, 0.7664], ["O", 0.2764, 0.786, 0.7582], ["O", 0.1286, 0.7749, 0.8024], ["O", 0.5123, 0.7016, 0.766], ["O", 0.618, 0.7115, 0.7116], ["O", 0.2711, 0.2542, 0.762], ["O", 0.0369, 0.8777, 0.8585], ["Ti", 0.2996, 0.9771, 0.9358], ["O", 0.4978, 0.8596, 0.716], ["O", 0.9708, 0.4866, 0.9613], ["O", 0.5188, 0.7026, 0.9129], ["O", 0.6042, 0.271, 0.7758], ["O", 0.3122, 0.6304, 0.6541], ["Al", 0.3237, 0.8688, 0.7958], ["O", 0.6839, 0.8493, 0.6563], ["Ti", 0.3277, 0.5039, 0.6747], ["Ti", 0.6262, 0.1909, 0.9358], ["Al", 0.7954, 0.623, 0.8839], ["O", 0.9641, 0.0159, 0.9606], ["O", 0.257, 0.3363, 0.7041], ["Ti", 0.6007, 0.9476, 0.8231], ["O", 0.2621, 0.3891, 0.8157], ["O", 0.1888, 0.0277, 0.9071], ["O", 0.5293, 0.0076, 0.6589], ["O", 0.2858, 0.5446, 0.8687], ["O", 0.8388, 0.3936, 0.8153], ["O", 0.5077, 0.5469, 0.6592], ["O", 0.9819, 0.4493, 0.6514], ["Al", 0.9335, 0.924, 0.7205], ["Ti", 0.9389, 0.3406, 0.9297], ["N", 0.6412, 0.3268, 0.9602], ["Ti", 0.371, 0.5753, 0.7907], ["Ti", 0.1223, 0.2492, 0.7868], ["O", 0.7135, 0.8735, 0.8126], ["N", 0.0251, 0.862, 0.754], ["O", 0.7123, 0.1086, 0.8394], ["N", 0.1516, 0.8073, 0.9556]]}, "definitions": "The barrier for holes is the channel's valence edge less the insulator's, and that for electrons is the insulator's conduction edge less the channel's. By our own rule, the glass's valence edge passes over one filled level for every 20 anions, which in oxides usually puts it 0.2 to 0.7 eV under the highest, and with nitrogen can put it further. Its conduction edge passes over up to as many empty levels that are spread over fewer than ten atoms.", "run_times": ["r²SCAN and HSE06 on the channel's crystal (4 atoms): 11 s on 16 vCPUs (Intel Xeon).", "melt, quench and vibrations of the glass with PET-MAD, 6 runs (112 atoms): 1,138 to 1,196 s each on 4 vCPUs (Intel Xeon).", "r²SCAN relaxation of the glass in the DFT code, 6 runs (112 atoms): 337 to 763 s each on 16 vCPUs (AMD EPYC, Intel Xeon).", "levels of the glass in the DFT code, once with HSE06 and twice with dielectric-dependent PBE0, 6 runs (112 atoms): 339 to 1,018 s each on 16 vCPUs (AMD EPYC).", "melt and quench of the insulator on the channel with PET-MAD, 10 runs (289 atoms): 732 to 1,384 s each on 16 vCPUs (AMD EPYC, Intel Xeon).", "r²SCAN relaxation of the stack in the DFT code, 10 runs (379 atoms): 357 to 1,357 s each on 16 vCPUs (AMD EPYC, Intel Xeon)."]}